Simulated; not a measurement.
{"formula": "MgZn7Se8", "space_group": "F-43m", "property": "phonon spectrum", "method": {"name": "harmonic phonons by finite displacements in r²SCAN", "program": "The DFT code for the forces and phonopy 4.13 for the interpolation, with our own scripts for the force constants and sums", "known_error": "In our tests of r²SCAN on insulators without moments, the highest optical frequency at Γ, without any longitudinal shift, was typically 1.3% from the measured one (91 crystals) and the entropy at 298 K 1.2% (62), with nine in ten within about 6 and 4%, but one soft polar mode was 30% too low."}, "notes": ["The force constants are from frozen waves at 3 distinct wavevectors, on a superlattice that is at least 16 Å across.", "The LO–TO splitting is from Born charges and ε∞ found by perturbation theory with r²SCAN.", "The optical frequencies at Γ are without the shift of the longitudinal modes.", "The sums over the modes are given whether or not the crystal survives to each temperature, and leave out anharmonicity and thermal expansion.", "An instability between the calculated wavevectors could be missed, as could a weak one to a uniform strain.", "The Debye temperature is that of a Debye spectrum with the same mean frequency, and can lie far from the usual one, which rests on the sound waves.", "The dispersion's lines are in the reciprocal axes of the conventional cell, and run from Γ up to the wave that doubles the primitive cell. A point with * is interpolated, which is least sure for the lowest branches, and can make a real mode imaginary. At ζ = 0 the longitudinal modes have their shift for that direction.", "The remaining notes are on the crystal's structure and ground state.", "The gap in r²SCAN is typically 20 to 30% too narrow, by our tests."], "structure": {"cell": {"a": 11.402}, "sites": [["Mg", "4a", 0, 0, 0], ["Zn", "4b", 0.5, 0.5, 0.5], ["Zn", "24g", 0, 0.25, 0.25], ["Se", "16e", 0.128, 0.128, 0.128], ["Se", "16e", 0.6251, 0.6251, 0.6251]], "relaxed_in": "r²SCAN", "starting_structure": "an ordered model of a disordered alloy, made by putting other elements into a structure from the Materials Project or the Crystallography Open Database and relaxing it with the learned potential PET-OMat"}, "values": {"has_imaginary_modes": false, "highest_frequency_cm-1": 322, "optical_frequencies_at_gamma_cm-1": [54, 54, 54, 54, 54, 58, 58, 58, 71, 71, 71, 75, 75, 75, 171, 173, 173, 173, 191, 191, 192, 198, 198, 198, 199, 199, 199, 200, 200, 200, 204, 204, 204, 204, 204, 206, 206, 206, 210, 210, 210, 210, 311, 311, 311], "highest_longitudinal_frequency_at_gamma_cm-1": 320, "frequencies_at_zone_boundary_cm-1": {"L": [42, 42, 46, 46, 66, 68, 68, 69, 71, 71, 87, 87, 88, 88, 88, 96, 110, 120, 155, 155, 157, 163, 163, 163, 198, 198, 199, 200, 200, 201, 201, 202, 204, 204, 204, 205, 206, 206, 214, 216, 216, 218, 218, 227, 235, 307, 307, 320], "X": [59, 59, 60, 62, 62, 62, 65, 65, 82, 85, 87, 88, 88, 97, 97, 99, 112, 121, 141, 145, 145, 145, 177, 178, 182, 182, 197, 197, 199, 200, 201, 201, 202, 202, 204, 206, 207, 207, 217, 217, 222, 222, 224, 232, 235, 305, 305, 322]}, "dispersion_cm-1": {"(ζ, 0, 0)": {"ζ = 0": [0, 0, 0, 54, 54, 54, 55, 55, 58, 58, 58, 71, 71, 71, 75, 75, 75, 171, 173, 173, 173, 191, 191, 192, 198, 198, 199, 199, 199, 200, 200, 200, 202, 204, 204, 204, 204, 206, 206, 206, 208, 210, 210, 210, 240, 311, 311, 320], "ζ = 1/2*": [35, 35, 57, 58, 60, 60, 61, 70, 70, 71, 74, 74, 75, 77, 84, 85, 85, 155, 156, 159, 159, 165, 183, 184, 191, 191, 198, 198, 200, 201, 201, 202, 203, 203, 204, 206, 207, 207, 212, 213, 216, 216, 218, 221, 239, 308, 308, 321], "ζ = 1": [59, 59, 60, 62, 62, 62, 65, 65, 82, 85, 87, 88, 88, 97, 97, 99, 112, 121, 141, 145, 145, 145, 177, 178, 182, 182, 197, 197, 199, 200, 201, 201, 202, 202, 204, 206, 207, 207, 217, 217, 222, 222, 224, 232, 235, 305, 305, 322]}, "(ζ, ζ, 0)": {"ζ = 0": [0, 0, 0, 54, 54, 54, 55, 55, 58, 58, 58, 71, 71, 71, 75, 75, 75, 171, 173, 173, 173, 191, 191, 192, 198, 198, 199, 199, 199, 200, 200, 200, 202, 204, 204, 204, 204, 206, 206, 206, 208, 210, 210, 210, 240, 311, 311, 320], "ζ = 1/2*": [34, 55, 57, 61, 66, 67, 68, 71, 72, 76, 77, 81, 84, 85, 87, 89, 98, 137, 140, 155, 160, 163, 165, 177, 191, 197, 198, 199, 199, 200, 201, 202, 204, 204, 205, 206, 206, 207, 214, 216, 218, 218, 221, 223, 234, 307, 309, 318], "ζ = 1": [59, 59, 60, 62, 62, 62, 65, 65, 82, 85, 87, 88, 88, 97, 97, 99, 112, 121, 141, 145, 145, 145, 177, 178, 182, 182, 197, 197, 199, 200, 201, 201, 202, 202, 204, 206, 207, 207, 217, 217, 222, 222, 224, 232, 235, 305, 305, 322]}, "(ζ, ζ, ζ)": {"ζ = 0": [0, 0, 0, 54, 54, 54, 55, 55, 58, 58, 58, 71, 71, 71, 75, 75, 75, 171, 173, 173, 173, 191, 191, 192, 198, 198, 199, 199, 199, 200, 200, 200, 202, 204, 204, 204, 204, 206, 206, 206, 208, 210, 210, 210, 240, 311, 311, 320], "ζ = 1/4*": [24, 24, 53, 53, 59, 61, 61, 61, 70, 70, 71, 73, 73, 74, 81, 81, 86, 152, 164, 164, 164, 175, 175, 178, 198, 198, 199, 199, 199, 202, 202, 202, 205, 205, 205, 206, 206, 206, 210, 212, 212, 213, 213, 219, 238, 309, 309, 320], "ζ = 1/2": [42, 42, 46, 46, 66, 68, 68, 69, 71, 71, 87, 87, 88, 88, 88, 96, 110, 120, 155, 155, 157, 163, 163, 163, 198, 198, 199, 200, 200, 201, 201, 202, 204, 204, 204, 205, 206, 206, 214, 216, 216, 218, 218, 227, 235, 307, 307, 320]}}, "density_of_states": {"bin_width_cm-1": 20, "percent_of_modes": [0, 1, 6, 17, 10, 2, 2, 5, 7, 12, 26, 6, 0, 0, 0, 6, 1]}, "mean_frequency_cm-1": 159, "mean_frequency_by_element_cm-1": {"Mg": 268, "Zn": 144, "Se": 158}, "debye_temperature_of_the_mean_frequency_K": 305, "widest_gap_cm-1": 65, "branch_groups": [{"branches": 45, "range_cm-1": [0, 240], "kinetic_energy_percent": {"Se": 52, "Zn": 47}}, {"branches": 2, "range_cm-1": [305, 311], "kinetic_energy_percent": {"Mg": 81, "Se": 18}}, {"branches": 1, "range_cm-1": [318, 322], "kinetic_energy_percent": {"Mg": 77, "Se": 22}}], "zero_point_energy_meV_per_atom": 29.5, "vibrational_free_energy_meV_per_atom": {"50 K": 29, "100 K": 24, "200 K": 3, "298 K": -29, "600 K": -169, "1000 K": -416}, "vibrational_entropy_J_per_K_mol_atoms": {"50 K": 4.6, "100 K": 13.0, "200 K": 26.5, "298 K": 35.7, "600 K": 52.6, "1000 K": 65.2}, "isochoric_heat_capacity_J_per_K_mol_atoms": {"50 K": 8.1, "100 K": 16.3, "200 K": 22.0, "298 K": 23.5, "600 K": 24.6, "1000 K": 24.8}, "isochoric_specific_heat_at_298_K_J_per_g_K": 0.338, "mean_on_site_force_constant_N_per_m": {"Mg": 114, "Zn": 96, "Se": 136}, "rms_displacement_along_one_axis_at_298_K_Å": {"Mg": 0.116, "Zn": 0.115, "Se": 0.1}, "rms_displacement_along_one_axis_at_0_K_Å": {"Mg": 0.059, "Zn": 0.049, "Se": 0.042}}, "ground_state": {"method": "r²SCAN", "program": "dft", "energy_above_hull_meV_per_atom": 9, "magnetic_order": "none"}, "notes_on_the_results": {"notes": ["The zone's boundary is listed only where a wave doubles the cell. The softest mode there has 52% of its kinetic energy on Se and 47% on Zn, and moves the atoms mostly across the wavevector."]}, "run_times": {"this_property": ["r²SCAN single point (16 atoms, 4×4×4 k-mesh): 18 s on 4 vCPUs (AMD EPYC).", "r²SCAN single point, 26 runs: from 11 s (16 atoms, 4×4×4 k-mesh) to 38 s (32 atoms, 32 k-points) on 16 vCPUs (AMD EPYC), summing to 11 min.", "r²SCAN DFPT permittivity and Born charges with their ground state (16 atoms, 4×4×4 k-mesh, further k-points of its own for the field's response): 29 s on 16 vCPUs (AMD EPYC).", "phonopy, phonon spectrum and thermal properties from given force constants (16 atoms): 5 s on 4 vCPUs (Intel Xeon).", "phonopy, phonon density of states from given force constants (16 atoms): 2 s on 4 vCPUs (AMD EPYC).", "phonopy, phonon dispersion from given force constants (16 atoms): 2 s on 4 vCPUs (AMD EPYC).", "Together these used 3.2 vCPU-hours."]}}